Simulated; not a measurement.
{"property": "formation energy and charge levels of a defect in a 2D semiconductor or insulator", "host": "monolayer antimonene (buckled honeycomb)", "formula": "Sb", "defect": "P on a site of Sb", "symbol": "P_Sb", "series": ["Atoms on a site of Sb, in monolayer antimonene, with what is put in changing", "Monolayers with P on the site of an atom, with the host changing"], "method": "Plane-wave PAW DFT in our DFT code, on a free-standing monolayer that repeats only in its plane, with no symmetry and no vibrations. r²SCAN+rVV10 made 72 rough relaxations in a cell of 24 sites at one k-point, from different sites, remade bonds, random moves and net spins, and from the lowest neutral shapes among 120 relaxations in the learned potential PET-MAD and in another. r²SCAN+rVV10 relaxed the lowest few at each charge in the main cell of 72 sites at Γ, and HSE06, which has no dispersion here, relaxed the lowest few of those, and each charge's shape at the next. r²SCAN+rVV10 also tried HSE06's lowest. rev-vdW-DF2 relaxed only r²SCAN+rVV10's lowest, or failing that HSE06's. Each of these three functionals has its own lattice, which is held. Forces were brought under 0.025 eV/Å. The charges from −2 to +2 were tried. The screened hybrid is a single point on HSE06's structure. It is r²SCAN with a share of exact exchange that follows the sheet's calculated screening, from 7% at short range to 100% at long range. Spin–orbit coupling is only in the values that name it, which are single points with any moment along the normal. Each listed charge's lowest state in the main cell was tested by our DFT code's search for lower electronic states. A charged cell is corrected to a lone defect by our own form of the dielectric-slab correction (after Komsa and others, Phys. Rev. X 4, 031044), with r²SCAN+rVV10's static polarisabilities and the far atoms' potentials.", "lab_check_and_known_error": "This kind missed its lab check for levels, sites and ionisation energies, and passed it for the type of doping. The levels were measured by tunnelling in Mo and W dichalcogenides on substrates, while these sheets are free, and are themselves uncertain by 0.1 to 0.35 eV. With spin–orbit shifts added, HSE06's one-electron levels missed 21 measured depths by 0.30 eV on average (14% of the gap, against a mark of 10%), mostly by being shallower, and ordered 87% of clearly different pairs rightly. Its charge transition levels missed 12 by 0.29 eV (15%), the screened hybrid's by 0.27 (14%), and both ordered only 55% rightly. HSE06 had the measured type of doping in 24 of 26 cases, and the site, shape or spin in 10 of 14, some of them measured on thicker crystals, and two hosts' ionisation energies missed by 3% on average. Before doubtful measurements were set aside those were 25 of 29, 10 of 15 and, for three hosts, 6%. No formation energy was checked against a measurement. In r²SCAN+rVV10, and mostly in Mo and W dichalcogenides, a cell about twice as large moved formation energies and levels by 0.02 eV on average (under 1% of the mean energy or gap), though a shallow carrier's can move by 0.2. In that functional VASP repeated 49 formation energies to 0.02 eV on average (0.7% of their mean size), and 99 levels to under 0.01 eV (0.3% of the gap). In 59 cases from across this kind, a search with three times the starts found an HSE06 state that was over 0.1 eV lower (4% of a typical gap) at 10 of 195 charges, by up to 0.85 eV, though at none in a Mo or W dichalcogenide.", "definitions": "A defect counts as named while its guests stay near their sites and no other atom leaves its own by most of a bond. Other defects of the same atoms, such as swaps, weren't searched in full. Charge transition levels are thermodynamic, between the lowest shapes and spins found at each charge, and include the weakly screened energy of charging a sheet in vacuum. Of the band gaps, only the screened hybrid's and G₀W₀'s have that energy too, so a level just beyond another method's edge (a negative depth) can be inside a free sheet's gap. The screened hybrid's depths can be a few tenths of an eV too large, as its gap is mostly wider than G₀W₀'s and lacks spin–orbit coupling. A substrate or a dielectric would narrow the gap, and make donors and acceptors shallower. A carrier spreads over the cell if its mean weight on the outer half of the atoms is over 60% of that on all. A charge that is only such a carrier isn't counted, and a method that doesn't hold a charge has no value for its levels. A defect that is positive at mid-gap acts as a donor, and one that is negative as an acceptor, while a neutral one may still be a deep trap. There two charges are given where a level lies within 0.1 eV, and a neutral defect's spread carrier counts as given up. The screening length is 2π times the in-plane polarisability. One-electron levels are Kohn–Sham eigenvalues above that method's valence band, aligned by the far atoms with no charge correction. They're among the ten bands on either side of the last filled one, less those that spread over the cell. Without spin or spin–orbit coupling each holds two electrons. HSE06's solid reservoirs have r²SCAN+rVV10's cells, which are scaled to its own minimum unless they hold layers, chains or molecules. In a limit that is rich in one of the host's elements, the monolayer sets the other's, and no further compound is considered. A method in which the monolayer is unstable against its elements has no such limits. Heights count from the bent sheet, and nearest atoms are in Å from the defect's middle, with z along the normal. Moments are Hirshfeld's. A small v is a vacancy.", "notes": ["At the charge +2, r²SCAN+rVV10 didn't hold a further hole at the defect.", "At the charge +1, r²SCAN+rVV10 didn't hold a further hole at the defect.", "In r²SCAN+rVV10 the level to the charge -1 lies well inside the conduction band, and isn't listed.", "In r²SCAN+rVV10 the level to the charge -2 lies well inside the conduction band, and isn't listed."], "host_values": {"lattice_constants_Å": {"HSE06": [4.08], "r²SCAN+rVV10": [4.071], "rev-vdW-DF2": [4.098]}, "bonds_in_HSE06_Å": {"Sb–Sb": [2.85]}, "band_gap_eV": {"HSE06": 1.8, "screened hybrid": 2.53, "r²SCAN+rVV10": 1.5, "rev-vdW-DF2": 1.22, "r²SCAN+rVV10 with spin–orbit coupling": 1.23, "G₀W₀ from r²SCAN, on HSE06's structure": 2.48}, "valence_band_from_the_vacuum_eV": {"HSE06": -5.24, "screened hybrid": -5.63, "r²SCAN+rVV10": -5.07, "rev-vdW-DF2": -4.96, "r²SCAN+rVV10 with spin–orbit coupling": -4.8}, "static_screening_length_in_r²SCAN+rVV10_Å": 31.1}, "formation_energy_when_neutral_eV": {"from black P and solid Sb (R-3m)": {"HSE06": 0.25, "r²SCAN+rVV10": 0.2, "rev-vdW-DF2": 0.17}, "with Sb from the monolayer itself": {"HSE06": 0.31, "r²SCAN+rVV10": 0.39, "rev-vdW-DF2": 0.37}}, "charge_with_the_Fermi_level_at_mid_gap": {"HSE06": "0", "screened hybrid": "0", "r²SCAN+rVV10": "0", "rev-vdW-DF2": "0"}, "charges_stable_within_the_gap": {"HSE06": [0], "screened hybrid": [0]}, "charge_transition_levels": [], "agreement_of_the_methods": "HSE06, r²SCAN+rVV10 and rev-vdW-DF2 agree on the sign of the formation energy from the elements, and span 0.08 eV, or 32% of the largest. HSE06, screened hybrid, r²SCAN+rVV10 and rev-vdW-DF2 agree on its charge at mid-gap.", "states": [{"charge": 0, "method": "HSE06", "net_spin_μB": 0, "structure": "One P lies 0.23 Å inwards from a site of Sb, with 3 Sb at 2.58 Å.", "Bader_charges_e": ["P -0.60"], "one_electron_levels_in_the_gap_eV": {"HSE06": [], "r²SCAN+rVV10 with spin–orbit coupling": []}, "nearest_atoms": ["P 0.00 0.00 0.56", "Sb -1.90 -1.09 -0.80", "Sb 1.89 -1.09 -0.81", "Sb 0.00 2.19 -0.81", "Sb -2.00 -3.47 0.80", "Sb 2.00 -3.47 0.79", "Sb -2.01 3.46 0.79", "Sb -4.01 0.01 0.79", "Sb 2.01 3.46 0.78", "Sb 4.01 0.01 0.78"]}], "lowest_neutral_shapes_of_the_search": [{"method": "r²SCAN+rVV10, roughly, in the small cell", "above_the_lowest_eV": 0.0, "net_spin_μB": 0, "structure": "One P lies 0.25 Å inwards from a site of Sb, with 3 Sb at 2.59 Å."}, {"method": "r²SCAN+rVV10, roughly, in the small cell", "above_the_lowest_eV": 1.15, "net_spin_μB": 0, "structure": "One P lies 2.02 Å inwards from a site of Sb, with 3 Sb at 2.52 and 2.56 (×2) Å."}, {"method": "r²SCAN+rVV10, roughly, in the small cell", "above_the_lowest_eV": 1.32, "net_spin_μB": 0, "structure": "One P lies 1.24 Å sideways from a site of Sb, with 3 Sb at 2.49, 2.61 and 2.68 Å. From it, that site's other neighbours are 1 Sb at 4.22 Å. Of the host's atoms, these have drawn together: Sb–Sb from 4.07 to 3.00 Å. Of the host's atoms, these have drawn apart: Sb–Sb from 2.86 to 4.05 Å. The sheet bends by 0.2 Å across the cell."}, {"method": "r²SCAN+rVV10, roughly, in the small cell", "above_the_lowest_eV": 1.4, "net_spin_μB": 0, "structure": "One P lies 0.51 Å inwards and 0.30 Å sideways from a site of Sb, with 3 Sb at 2.55, 2.60 and 2.63 Å. Of the host's atoms, these have drawn together: Sb–Sb from 4.07 to 2.99 Å and Sb–Sb from 4.07 to 3.03 Å. Of the host's atoms, these have drawn apart: Sb–Sb from 2.86 to 4.28 Å and Sb–Sb from 2.86 to 4.30 Å. The sheet bends by 0.3 Å across the cell."}], "run_times": ["r²SCAN+rVV10 single point in our DFT code (24 atoms): 11 s on 4 vCPUs (AMD EPYC).", "r²SCAN+rVV10 rough relaxations of the search, up to eight in turn, in our DFT code, 16 runs (24 atoms): 37 to 911 s each on 4 vCPUs (AMD EPYC, Intel Xeon).", "relaxations with a learned potential, and not DFT (24 atoms): 7 s on one shared H100.", "relaxations with the learned potential PET-MAD, and not DFT (24 atoms): 65 s on 16 vCPUs (AMD EPYC).", "r²SCAN+rVV10 single point in our DFT code, 3 runs (72 atoms): 31 to 34 s each on 16 vCPUs (AMD EPYC).", "r²SCAN+rVV10 relaxation in our DFT code, 11 runs (72 atoms): 63 to 1,453 s each on 16 vCPUs (AMD EPYC, Intel Xeon).", "HSE06 single point in our DFT code (72 atoms): 15 s on one H200.", "HSE06 relaxation in our DFT code (72 atoms): 16 s on one H100.", "HSE06 search for a lower electronic state in our DFT code (72 atoms): 30 s on one H100.", "r²SCAN+rVV10 search for a lower electronic state in our DFT code (72 atoms): 240 s on 16 vCPUs (Intel Xeon).", "screened hybrid single point in our DFT code (72 atoms): 30 s on one H200.", "screened hybrid single point with a search for a lower electronic state in our DFT code (72 atoms): 46 s on one H100.", "rev-vdW-DF2 single point in our DFT code (72 atoms): 29 s on 16 vCPUs (AMD EPYC).", "rev-vdW-DF2 relaxation with a search for a lower electronic state in our DFT code (72 atoms): 38 s on 16 vCPUs (AMD EPYC).", "r²SCAN+rVV10 spin–orbit single point in our DFT code (72 atoms): 15 s on one H200.", "r²SCAN+rVV10 spin–orbit single point with a search for a lower electronic state in our DFT code (72 atoms): 13 s on one H100."]}